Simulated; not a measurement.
{"formula": "Ba3Cr2S6", "space_group": "R-3c", "property": "effective masses", "method": {"name": "r²SCAN without spin–orbit coupling or phonons, as the bare bands' conductivity masses, averaged over each edge's carriers at 300 K", "program": "The DFT code and BoltzTraP2 26.3.1", "known_error": "We have no test on magnets, whose masses depend strongly on the functional."}, "notes": ["A carrier's mass is the harmonic mean over directions.", "The distance to the next band is the least at one k-point, among the states within 0.1 eV of the edge.", "A density-of-states mass is that of one band with both spins which would hold as many carriers.", "Spin–orbit coupling splits a degenerate valence top, and can make the holes' density-of-states mass lighter.", "The moments are held in their order, which a real crystal may have lost at 300 K. Another order, even of nearly the same energy, can halve or double a heavy mass.", "Coordinates of k are in the reciprocal axes of the conventional cell.", "The remaining notes are on the crystal's structure and ground state.", "The measured crystal that matches it was made under high pressure, and may be only metastable at normal pressure.", "r²SCAN can choose the wrong magnetic order, or give one to a crystal that really has none."], "caution": "The crystal's structure or ground state is in some doubt; see the notes after the results.", "values": {"electron_mass_mₑ": 2.1, "electron_masses_by_direction_mₑ": {"in the ab plane": 3.6, "along c": 1.1}, "electron_density_of_states_mass_mₑ": 4.9, "effective_density_of_conduction_states_at_300_K_per_cm3": 2.7e+20, "conduction_bottom_at": "near k = (0, 0.81, 0.36)", "distance_to_the_next_conduction_band_of_its_spin_eV": 0.0, "distance_to_the_conduction_bottom_of_the_other_spin_eV": 0.46, "hole_mass_mₑ": 2.0, "hole_masses_by_direction_mₑ": {"in the ab plane": 1.7, "along c": 2.7}, "hole_density_of_states_mass_mₑ": 2.0, "effective_density_of_valence_states_at_300_K_per_cm3": 7.1e+19, "valence_top_at": "Γ", "distance_to_the_next_valence_band_of_its_spin_eV": 0.0, "distance_to_the_valence_top_of_the_other_spin_eV": 0.49}, "structure": {"cell": {"a": 11.91, "c": 12.81}, "sites": [["Ba", "18e", 0.3854, 0, 0.25], ["Cr", "6a", 0, 0, 0.25], ["Cr", "6b", 0, 0, 0], ["S", "36f", 0.0321, 0.1708, 0.3784]], "relaxed_in": "r²SCAN", "starting_structure": "a measured one from the Crystallography Open Database"}, "ground_state": {"method": "r²SCAN", "program": "dft", "energy_above_hull_meV_per_atom": 26, "magnetic_order": "ferrimagnetic"}, "notes_on_the_results": {"notes": ["Two bands of one spin meet at the valence top.", "The remaining notes are on the crystal's structure and ground state.", "Without a U, the gap in r²SCAN of a compound with moments on an open d shell can be several times too narrow."]}, "run_times": {"this_property": ["r²SCAN single point with band energies, 7 runs (22 atoms, 108 k-points, spin-polarised): from 17 s (bands at 1 k-point) to 86 s (bands at 320 k-points) on 16 vCPUs (AMD EPYC), summing to 5.8 min.", "BoltzTraP2, band interpolation and Boltzmann transport (22 atoms, 11 bands, 414 irreducible k-points): 14 s on 4 vCPUs (AMD EPYC).", "Together these used 94 vCPU-minutes."]}}